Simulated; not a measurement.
{"formula": "Hf2NiSi3", "space_group": "Fmmm", "property": "Bader charges", "method": {"name": "r²SCAN, with Bader's analysis of the density", "program": "our DFT code", "known_error": "In our tests on over 100 crystals, our DFT code's and VASP's mean charges of an element differed by 0.01 e in the median, and by about 0.3 e at most, in perchlorates, where our DFT code's match a calculation with all the electrons."}, "notes": ["Sites are numbered by element in the order of the structure's list, and are given only where an element's atoms differ by 0.05 e or more.", "A Bader charge is not an oxidation state: in a salt it's usually smaller, and in an alloy it also counts how the atoms share the space.", "Our own script averages the atoms' charges, and gives any maximum of the density on a bond between two like atoms of a non-metal or metalloid to those atoms.", "Electrons between the atoms, as in an electride, count as an atom's unless the density has a maximum there.", "The values leave out spin–orbit coupling."], "values": {"mean_charges_e": {"Hf": 1.63, "Ni": -1.38, "Si": -0.62}, "charges_of_unlike_sites_e": {"Si1": -0.58, "Si2": -0.65}, "mean_basin_volumes_Å3": {"Hf": 13.7, "Ni": 15.7, "Si": 16.4}}, "structure": {"cell": {"a": 7.251, "b": 7.666, "c": 13.277}, "sites": [["Hf", "8f", 0.25, 0.25, 0.25], ["Hf", "8g", 0.2402, 0, 0], ["Ni", "8i", 0, 0, 0.334], ["Si", "8i", 0, 0, 0.173], ["Si", "16m", 0, 0.2412, 0.4138]], "relaxed_in": "r²SCAN", "starting_structure": "a calculated one from the Alexandria database"}, "ground_state": {"method": "r²SCAN", "program": "our DFT code", "energy_above_hull_meV_per_atom": 80, "magnetic_order": "none"}, "run_times": {"this_property": ["Our DFT code, r²SCAN single point with Bader charges (12 atoms, 512 k-points): 31 s on 16 vCPUs (Intel Xeon)."]}}